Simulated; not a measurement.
{"formula": "RbZn2(HPO4)(PO4)", "space_group": "P-1", "property": "point defect", "of": {"defect": "H vacancy"}, "method": {"name": "r²SCAN supercell at one k-point, searched from several starting structures in PBEsol, corrected for its size, and set against HSE06's band edges", "program": "VASP 6.6.1, with our DFT code for the band edges and the permittivity, and pydefect 0.10.1 for the correction"}, "notes": ["The remaining notes are on the crystal's structure and ground state.", "The gap in r²SCAN is typically 20 to 30% too narrow, by our tests."], "caution": "Some of these results are doubtful; see the notes after them.", "values": {"host_band_gap_eV": 5.96, "stable_charges": [1, 0, -1], "transition_levels": [{"charges": "+1/0", "above_valence_band_eV": 0.64, "below_conduction_band_eV": 5.31}, {"charges": "0/-1", "above_valence_band_eV": 1.71, "below_conduction_band_eV": 4.25}], "formation_energy_with_fermi_level_at_valence_band_top_eV": {"+1": 1.2, "0": 1.84, "-1": 3.55}, "formation_energy_with_fermi_level_in_mid_gap_eV": 0.57, "growth_for_these_energies": {"favours_the_defect": "most", "chemical_potentials_from_elements_at_0_K_eV": {"H": -1.13}, "in_equilibrium_with": ["O₂ gas at 1000 K and 1 bar", "solid RbZn₄(PO₄)₃ (structure by analogy)", "solid RbZnPO₄ from the Materials Project", "solid Rb₂Zn₃(P₂O₇)₂ from the Materials Project"]}, "opposite_growth": {"chemical_potentials_from_elements_at_0_K_eV": {"H": -0.71}, "in_equilibrium_with": ["H₂ gas at 1000 K and 1 bar"], "adds_to_formation_energy_eV": 0.42}, "unpaired_electrons": {"+1": 0, "0": 1, "-1": 0}, "capture_of_a_carrier": {"charge_before": 0, "captures": "electron", "zero_phonon_line_eV": 4.25, "relaxation_energy_eV": null, "mean_phonon_energy_meV": null, "huang_rhys_factor": null, "classical_barrier_to_nonradiative_capture_eV": null, "emission_peak_if_radiative_eV": null, "emission_width_at_300_K_eV": null}}, "structure": {"cell": {"a": 5.237, "b": 8.87, "c": 9.76, "alpha": 75.36, "beta": 77.3, "gamma": 73.74}, "sites": [["Rb", "2i", 0.2079, 0.2064, 0.3213], ["Zn", "2i", 0.1144, 0.1166, 0.7734], ["Zn", "2i", 0.3094, 0.3887, 0.8883], ["H", "2i", 0.44, 0.5797, 0.5963], ["P", "2i", 0.17, 0.7443, 0.9506], ["P", "2i", 0.3876, 0.7471, 0.3862], ["O", "2i", 0.0282, 0.2686, 0.9021], ["O", "2i", 0.0706, 0.9046, 0.8528], ["O", "2i", 0.0849, 0.7971, 0.3863], ["O", "2i", 0.1475, 0.6116, 0.8823], ["O", "2i", 0.4285, 0.6951, 0.5493], ["O", "2i", 0.4557, 0.7265, 0.9757], ["O", "2i", 0.4732, 0.3983, 0.6844], ["O", "2i", 0.4834, 0.1119, 0.6801]], "relaxed_in": "r²SCAN", "starting_structure": "a measured one from the Crystallography Open Database"}, "ground_state": {"method": "r²SCAN", "program": "our DFT code", "energy_above_hull_meV_per_atom": 0, "magnetic_order": "none"}, "notes_on_the_results": {"notes": ["Charges from +1 to −1 were calculated, in a supercell of 84 atoms whose images lie 11.4 Å apart. There, at one mean-value k-point, away from Γ, VASP relaxed about nine defect structures with PBEsol, and then, with r²SCAN, the best at each charge that the defect held. A relaxation stops, often at its first step in the second functional, once it is predicted to gain under 4 meV more in the first or 8 meV in the second, and that gain is counted. One that runs out of steps may have up to 50 meV left. The size correction (after Kumagai and Oba) uses a static permittivity of 5.0 to 5.9 by axis.", "Aligned by the mean electrostatic potential, HSE06's valence-band top lies 0.91 eV below r²SCAN's, and its conduction-band bottom 0.40 eV above r²SCAN's, whose gap is 4.65 eV with the supercell's settings. Unless it is said below, a deep level stays put while those edges move, so its depth changes by that edge's shift.", "At a charge of −1, its nearest O (at first 1.00 Å away) moves about 0.4 Å outwards. At a charge of 0, with one unpaired electron and 76% of the atoms' spin on two O, its nearest O (at first 1.00 Å away) moves about 0.2 Å outwards. At a charge of +1, its nearest O (at first 1.00 Å away) moves about 0.5 Å inwards, and two O have formed a bond of 1.52 Å.", "At a charge of 0 the defect can capture an electron from the conduction-band bottom, which frees 4.25 eV. The energy that the atoms then give to phonons is too sensitive to the small forces that were left on the initial structure, so it isn't given, and nor is what follows from it. Any error in HSE06's gap passes into these energies. The electron is taken from its band's edge, though by this method it first traps itself in this crystal, by 0.25 eV, which would lower the zero-phonon line by as much.", "H₂ and O₂ are taken as no richer than at 1000 K and 1 bar, and all else is at 0 K. With the Fermi level less than 2.41 eV below the conduction-band bottom its energy is below zero, so it would form until it had pushed the Fermi level back.", "The level (+1/0) lies inside r²SCAN's own valence band, and would leave the gap if it moved with that edge to HSE06's. By this method, the last hole at a charge of +1 is bound hardly more deeply, if at all, than one that traps itself in the perfect crystal, which gains 0.84 eV with its self-interaction avoided. So it may belong or pass to the host, and that charge may not be stable. HSE06 often makes so wide a gap too narrow, by a few tenths of an eV or, in the widest, by over 2 eV, so levels may lie further from one edge or both than is given, and one just inside the true gap may be missed. The edges' error also passes into the formation energies of charged states, and of those with a shallow or localised carrier.", "At positive charges the search also started with the atom that has lost its H bonded to a neighbouring one. Where that left a charge with several likely forms, r²SCAN relaxed each, and chose among them. A lower form that none of the starts leads to isn't ruled out."], "on_the_method": {"known_error": "This sort of defect wasn't checked systematically, but donors' levels deeper than 0.1 eV were 0.4 eV from measured ones on average, and anion vacancies' 0.6 eV; formation energies were 0.5 eV off for Schottky and Frenkel pairs, nearly all in halides, and a like calculation of neutral oxygen vacancies was 0.8 eV off."}}, "run_times": {"this_property": ["Our DFT code, r²SCAN single point (28 atoms, 24 k-points): 17 s on 4 vCPUs (AMD EPYC).", "Our DFT code, HSE06 single point with band energies (28 atoms, 18 k-points, bands at 1 k-point): 3.2 min on 16 vCPUs (AMD EPYC).", "Our DFT code, r²SCAN single point with band energies (28 atoms, 56 k-points, bands at 4 k-points): 9 s on 16 vCPUs (AMD EPYC).", "Our DFT code, r²SCAN DFPT Γ-point phonons, permittivity and Born charges with their ground state (28 atoms, 24 k-points, further k-points of its own for the field's response): 86 s on 16 vCPUs (AMD EPYC).", "pydefect, finite-size charge corrections, 10 runs: 2 to 4 s each on 4 vCPUs, summing to 28 s.", "Its runs, timed or not, include those on the perfect crystal, and any on an element, but not those behind its hull of competing phases."]}}